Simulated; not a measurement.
{"formula": "C16H12BrMnN2O3S", "space_group": "P-1", "property": "electric field gradients and quadrupole couplings", "method": {"name": "r²SCAN+rVV10", "program": "dft", "known_error": "In our tests on 74 crystals, 83 quadrupole couplings of various elements lay typically 10% from the measured ones, and within 25% four times in five, though small ones can be far off."}, "notes": ["The gradients are for atoms at rest. Vzz is the tensor's principal value of largest size. A coupling is the size of eQVzz/h, for the isotope's tabulated quadrupole moment Q (Stone, IAEA, INDC(NDS)-0833, 2021). A site's number counts its element's sites in the structure's order.", "Our tests had no ²H, and no ¹⁴N in a molecule. Where water or a CH₃, NH₃ or NH₄ group turns, a measured coupling is an average, and can be far smaller."], "caution": "Some of these results are doubtful; see the notes after them.", "structure": {"cell": {"a": 7.425, "b": 9.078, "c": 12.777, "alpha": 95.83, "beta": 91.49, "gamma": 104.46}, "sites": [["N", "2i", 0.0466, 0.3956, 0.2768], ["N", "2i", 0.1917, 0.2597, 0.4126], ["H", "2i", 0.0926, 0.7657, 0.0507], ["H", "2i", 0.1134, 0.5992, 0.3774], ["H", "2i", 0.2409, 0.3186, 0.9983], ["H", "2i", 0.2713, 0.0698, 0.4543], ["H", "2i", 0.2701, 0.6043, 0.558], ["H", "2i", 0.2966, 0.6804, 0.7998], ["H", "2i", 0.3604, 0.9029, 0.1468], ["H", "2i", 0.4234, 0.1948, 0.6242], ["H", "2i", 0.3966, 0.778, 0.036], ["H", "2i", 0.4201, 0.4669, 0.6815], ["H", "2i", 0.4394, 0.5455, 0.9258], ["H", "2i", 0.4322, 0.1595, 0.8582], ["Mn", "2i", 0.05, 0.1709, 0.2717], ["C", "2i", 0.0079, 0.6692, 0.0846], ["C", "2i", 0.0259, 0.5305, 0.8017], ["C", "2i", 0.0472, 0.9794, 0.2958], ["C", "2i", 0.0887, 0.8975, 0.8482], ["C", "2i", 0.089, 0.5945, 0.1557], ["C", "2i", 0.1144, 0.4791, 0.3637], ["C", "2i", 0.1812, 0.3795, 0.9436], ["C", "2i", 0.1945, 0.4082, 0.442], ["C", "2i", 0.2133, 0.5826, 0.8334], ["C", "2i", 0.2526, 0.1908, 0.1992], ["C", "2i", 0.2738, 0.1881, 0.4783], ["C", "2i", 0.273, 0.4858, 0.5382], ["C", "2i", 0.2921, 0.5065, 0.9038], ["C", "2i", 0.3588, 0.2594, 0.5749], ["C", "2i", 0.3566, 0.4097, 0.6061], ["C", "2i", 0.4189, 0.8074, 0.121], ["O", "2i", 0.0453, 0.8587, 0.3165], ["O", "2i", 0.1749, 0.9473, 0.9258], ["O", "2i", 0.3793, 0.1975, 0.1475], ["S", "2i", 0.3283, 0.6457, 0.1913], ["Br", "2i", 0.2535, 0.8727, 0.6323]], "relaxed_in": "r²SCAN+rVV10", "starting_structure": "a measured one from the Crystallography Open Database"}, "values": {"sites": {"N1": {"Vzz_1e21_V_per_m2": -4.93, "asymmetry": 0.05, "isotope": "14N", "quadrupole_coupling_size_MHz": 2.44, "highest_NQR_line_MHz": 1.86}, "N2": {"Vzz_1e21_V_per_m2": -5.55, "asymmetry": 0.12, "isotope": "14N", "quadrupole_coupling_size_MHz": 2.74, "highest_NQR_line_MHz": 2.14}, "H1": {"Vzz_1e21_V_per_m2": 2.89, "asymmetry": 0.09, "isotope": "2H", "quadrupole_coupling_size_MHz": 0.2, "highest_NQR_line_MHz": 0.154}, "H2": {"Vzz_1e21_V_per_m2": 2.67, "asymmetry": 0.07, "isotope": "2H", "quadrupole_coupling_size_MHz": 0.185, "highest_NQR_line_MHz": 0.142}, "H3": {"Vzz_1e21_V_per_m2": 2.88, "asymmetry": 0.07, "isotope": "2H", "quadrupole_coupling_size_MHz": 0.199, "highest_NQR_line_MHz": 0.152}, "H4": {"Vzz_1e21_V_per_m2": 2.8, "asymmetry": 0.08, "isotope": "2H", "quadrupole_coupling_size_MHz": 0.194, "highest_NQR_line_MHz": 0.149}, "H5": {"Vzz_1e21_V_per_m2": 2.64, "asymmetry": 0.06, "isotope": "2H", "quadrupole_coupling_size_MHz": 0.183, "highest_NQR_line_MHz": 0.14}, "H6": {"Vzz_1e21_V_per_m2": 2.8, "asymmetry": 0.05, "isotope": "2H", "quadrupole_coupling_size_MHz": 0.194, "highest_NQR_line_MHz": 0.148}, "H7": {"Vzz_1e21_V_per_m2": 2.82, "asymmetry": 0.03, "isotope": "2H", "quadrupole_coupling_size_MHz": 0.195, "highest_NQR_line_MHz": 0.148}, "H8": {"Vzz_1e21_V_per_m2": 2.83, "asymmetry": 0.05, "isotope": "2H", "quadrupole_coupling_size_MHz": 0.196, "highest_NQR_line_MHz": 0.149}, "H9": {"Vzz_1e21_V_per_m2": 2.77, "asymmetry": 0.02, "isotope": "2H", "quadrupole_coupling_size_MHz": 0.191, "highest_NQR_line_MHz": 0.145}, "H10": {"Vzz_1e21_V_per_m2": 2.83, "asymmetry": 0.04, "isotope": "2H", "quadrupole_coupling_size_MHz": 0.196, "highest_NQR_line_MHz": 0.149}, "H11": {"Vzz_1e21_V_per_m2": 2.91, "asymmetry": 0.07, "isotope": "2H", "quadrupole_coupling_size_MHz": 0.201, "highest_NQR_line_MHz": 0.154}, "H12": {"Vzz_1e21_V_per_m2": 2.82, "asymmetry": 0.05, "isotope": "2H", "quadrupole_coupling_size_MHz": 0.195, "highest_NQR_line_MHz": 0.148}, "Mn": {"Vzz_1e21_V_per_m2": 3.81, "asymmetry": 0.61, "isotope": "55Mn", "quadrupole_coupling_size_MHz": 30.4, "highest_NQR_line_MHz": 8.57}, "C1": {"Vzz_1e21_V_per_m2": 2.35, "asymmetry": 0.33}, "C2": {"Vzz_1e21_V_per_m2": -2.29, "asymmetry": 0.52}, "C3": {"Vzz_1e21_V_per_m2": -6.7, "asymmetry": 0.04}, "C4": {"Vzz_1e21_V_per_m2": -6.7, "asymmetry": 0.04}, "C5": {"Vzz_1e21_V_per_m2": -2.22, "asymmetry": 0.31}, "C6": {"Vzz_1e21_V_per_m2": 3.43, "asymmetry": 0.42}, "C7": {"Vzz_1e21_V_per_m2": 3.0, "asymmetry": 0.14}, "C8": {"Vzz_1e21_V_per_m2": -2.31, "asymmetry": 0.71}, "C9": {"Vzz_1e21_V_per_m2": 2.81, "asymmetry": 0.25}, "C10": {"Vzz_1e21_V_per_m2": -6.36, "asymmetry": 0.03}, "C11": {"Vzz_1e21_V_per_m2": 3.12, "asymmetry": 0.9}, "C12": {"Vzz_1e21_V_per_m2": 3.54, "asymmetry": 0.22}, "C13": {"Vzz_1e21_V_per_m2": 2.7, "asymmetry": 0.09}, "C14": {"Vzz_1e21_V_per_m2": 3.56, "asymmetry": 0.13}, "C15": {"Vzz_1e21_V_per_m2": 3.81, "asymmetry": 0.03}, "C16": {"Vzz_1e21_V_per_m2": 2.74, "asymmetry": 0.05}, "O1": {"Vzz_1e21_V_per_m2": -0.96, "asymmetry": 0.31, "isotope": "17O", "quadrupole_coupling_size_MHz": 0.594, "highest_NQR_line_MHz": 0.175}, "O2": {"Vzz_1e21_V_per_m2": -0.62, "asymmetry": 0.45, "isotope": "17O", "quadrupole_coupling_size_MHz": 0.385, "highest_NQR_line_MHz": 0.111}, "O3": {"Vzz_1e21_V_per_m2": 0.31, "asymmetry": 0.68, "isotope": "17O", "quadrupole_coupling_size_MHz": 0.194, "highest_NQR_line_MHz": 0.054}, "S": {"Vzz_1e21_V_per_m2": -23.3, "asymmetry": 0.8, "isotope": "33S", "quadrupole_coupling_size_MHz": 39.1, "highest_NQR_line_MHz": 21.5}, "Br": {"Vzz_1e21_V_per_m2": 32.4, "asymmetry": 0.05, "Vzz_axis": "towards a neighbouring Mn", "isotope": "79Br", "quadrupole_coupling_size_MHz": 242, "highest_NQR_line_MHz": 121}}}, "ground_state": {"method": "r²SCAN+rVV10", "program": "dft", "energy_above_hull_meV_per_atom": 277, "magnetic_order": "none"}, "notes_on_the_results": {"notes": ["By Löwdin's projections, Br's p orbital along the axis of Vzz holds 1.67 electrons, and the two across it 1.94 each on average. These counts move charge from anions to cations, so they compare only between sites with like neighbours, and to about 0.03 electron. In our tests such counts followed large changes of a gradient, but not always those of about 10%.", "Where the asymmetry is near 1, Vzz's sign and axis say little.", "The remaining notes are on the crystal's structure and ground state.", "Its volume ends 8% smaller and its cell's c ends 6% shorter than in the measured structure from which it began. The calculation leaves out thermal and zero-point expansion.", "In our tests on crystals of molecules, so narrow a gap in r²SCAN+rVV10 was typically 25 to 40% narrower than HSE06's."]}, "run_times": {"this_property": ["r²SCAN+rVV10 single point with electric field gradients (72 atoms, 60 k-points): 51 s on 16 vCPUs (AMD EPYC).", "r²SCAN+rVV10 single point (72 atoms, 60 k-points): 98 s on 16 vCPUs (Intel Xeon).", "Together these used 40 vCPU-minutes."]}}